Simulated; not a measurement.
{"formula": "YNi4As2", "space_group": "P4_2/mnm", "property": "dilute substitutional solute", "of": {"solute": "Zr"}, "method": {"name": "r²SCAN supercell, relaxed in a fixed cell and corrected for its strain", "program": "dft", "known_error": "In pure non-magnetic metals, plain r²SCAN missed 22 measured heats of solution by 0.13 eV on average and up to 0.5, 32 changes of volume by 0.6 Å³ and up to 3.8, with transition metals' the worst, and 18 bindings with a vacancy by 0.07 eV and up to 0.2, and all three heats at saturation were 0.3 to 0.7 eV too high; no compound was checked."}, "notes": ["One atom of Zr took the place of one of Y or Ni or As in a supercell of 56 atoms that repeats every 10.2 Å, and the atoms were relaxed in the fixed cell. Each of three unlike sites was calculated."], "values": {"replaces": "Y", "heat_of_solution_from_its_element_eV": -2.11, "chemical_potential_of_the_replaced_atom_for_that_heat_from_its_element_eV": -2.67, "heat_of_solution_at_saturation_eV": 0.31, "change_of_volume_Å3_per_solute_atom": -5.1}, "structure": {"cell": {"a": 7.217, "c": 3.729}, "sites": [["Y", "2a", 0, 0, 0], ["Ni", "8i", 0.1539, 0.5872, 0], ["As", "4f", 0.2812, 0.2812, 0]], "relaxed_in": "r²SCAN", "starting_structure": "a calculated one from the Materials Project"}, "ground_state": {"method": "r²SCAN", "program": "dft", "energy_above_hull_meV_per_atom": 9, "magnetic_order": "none"}, "notes_on_the_results": {"notes": ["Its heat of solution on Y is −2.11 eV, counted from ω-Zr (space group P6/mmm, lower in r²SCAN than its usual form), so dissolving it gives off heat. That is for the growth of the host that favours the solute most, with a chemical potential, counted from the element at 0 K, of −2.67 eV for Y, in equilibrium with elemental Ni, solid YAs from the Materials Project and solid Y₆Ni₂₀As₁₃ (structure by analogy). The heat would be −0.24 eV on Ni and 1.73 eV on As, in the growth that favours each. At saturation the heat on Y is 0.31 eV, with chemical potentials, counted from the elements at 0 K, of −2.42 eV for Zr and −2.67 eV for Y, in equilibrium with elemental Ni, solid YAs from the Materials Project, solid Y₆Ni₂₀As₁₃ (structure by analogy) and solid Y₅Zr₃Ni₁₆As₁₂ from the Materials Project. That heat depends on how stable solid Y₆Ni₂₀As₁₃ really is, for which only a predicted structure was used. The higher the heat at saturation, the less dissolves.", "With the Zr on Y, relaxing moves the nearest atoms: 6 As by 0.06 Å inwards on average; 12 Ni by 0.01 Å inwards. The Zr stays on the site, and as nearest neighbours has 6 As at 2.79 to 2.86 Å and 12 Ni at 3.17 Å. By the cell's stress and the host's bulk modulus, each atom of Zr would shrink the crystal by 5.1 Å³, or 37% of a mean atom's volume. For the fixed cell's strain, 0.01 eV has been taken off its energy there. The Zr has next to no moment.", "On Ni the Zr would change the volume by +15.2 Å³, and has 6 Ni at 2.51 to 2.80 Å and 3 As at 2.61 to 2.66 Å. On As it would change the volume by +9.6 Å³, and has 6 Ni at 2.46 to 2.50 Å and 1 Y at 2.88 Å.", "No site between the atoms was calculated. Each cell was relaxed again after the Zr had been pushed 0.3 Å off its place, so that no symmetry could hold it. That gained no more than 0.02 eV. A lower form may still have been missed. Zero-point motion and the entropy of vibrations are left out."]}, "run_times": {"this_property": ["Choice of a supercell: 2 s on 16 vCPUs (AMD EPYC).", "r²SCAN single point, 9 runs: from 10 s (14 atoms, 800 k-points) to 4.4 min (56 atoms, 200 k-points) on 16 vCPUs, summing to 12 min.", "r²SCAN relaxation in a fixed cell, 9 runs (56 atoms, 3×3×3 k-mesh): from 23 s (4 steps) to 92 s (5 steps) on 16 vCPUs (AMD EPYC), summing to 9.2 min.", "Together these used 5.6 vCPU-hours.", "Its runs, timed or not, include those on the perfect crystal, but not any shared ones behind its elements' energies and its competing phases."]}}